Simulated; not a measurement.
{"formula": "FeOF", "space_group": "Pmn2_1", "property": "band gap", "method": {"name": "HSE06, without phonons or spin–orbit coupling", "program": "dft", "known_error": "In our tests on 44 magnetic insulators of 3d metals, HSE06 missed the measured gap, mostly an edge of absorption, by 0.7 eV on average, and was usually too wide."}, "notes": ["HSE06's band edges were sought on its k-mesh, at points where the ground state's bands lie at or near their edges, and where its own levels pointed to a narrower gap. So a place that symmetry doesn't fix is usually taken from those bands, and is only rough.", "Excitations within a partly filled d shell can absorb light far below this gap.", "Coordinates of k are in the reciprocal axes of the conventional cell.", "The remaining notes are on the crystal's structure and ground state.", "A non-collinear magnetic order, of which none was calculated, may be lower.", "r²SCAN+U can choose the wrong magnetic order, or give one to a crystal that really has none."], "values": {"band_gap_eV": 3.9, "gap_type": "indirect", "valence_top_at": "near k = (0, 0.27, 0.22)", "conduction_bottom_at": "Γ", "least_direct_gap_eV": 3.99, "least_direct_gap_at": "zone-boundary point k = (0, 0.5, 0)", "sizes_of_the_largest_moments_within_atomic_spheres_μB": {"Fe": 3.91, "O": 0.12}}, "measured": ["Measured on FeOF (P42/mnm): ordered moment 4.8 μB (for Fe, 4.2 K).", "Measured on FeOF (tetragonal, P42/mnm): ordered moment 4.8 μB (for Fe, neutron diffraction)."], "structure": {"cell": {"a": 3.044, "b": 4.641, "c": 4.695}, "sites": [["Fe", "2a", 0, 0.2078, 0], ["O", "2a", 0, 0.9474, 0.3061], ["F", "2a", 0, 0.5494, 0.7]], "relaxed_in": "r²SCAN+U (U = 2.5 eV on Fe)", "starting_structure": "a calculated one from the Materials Project"}, "ground_state": {"method": "r²SCAN+U", "program": "dft", "energy_above_hull_meV_per_atom": 7, "band_gap_eV": 2.81, "magnetic_order": "antiferromagnetic"}, "run_times": {"this_property": ["HSE06 single point with band energies (6 atoms, 175 k-points, bands at 12 k-points, spin-polarised): 26 s on 16 vCPUs (AMD EPYC)."]}}